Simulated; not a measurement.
{"formula": "CaSc2O4", "space_group": "Cmcm", "property": "point defect", "of": {"defect": "F on O's site", "site": ["O", "4c", 0, 0.4505, 0.25]}, "method": {"name": "r²SCAN supercell at one k-point, searched from several starting structures in PBEsol, corrected for its size, and set against HSE06's band edges", "program": "VASP 6.6.1, with our DFT code for the band edges and the permittivity, and pydefect 0.10.1 for the correction"}, "notes": ["Charges from +1 to −1 were calculated, in a supercell of 98 atoms whose images lie 10.3 Å apart. There, at one mean-value k-point, away from Γ, VASP relaxed twelve defect structures with PBEsol, and then, with r²SCAN, the best at each charge that the defect held. A relaxation stops, often at its first step in the second functional, once it is predicted to gain under 4 meV more in the first or 8 meV in the second, and that gain is counted. One that runs out of steps may have up to 50 meV left. The size correction (after Kumagai and Oba) uses a static permittivity of 18 to 23 by axis. Of three sites it is on the one that is lowest at a charge of +1, by 0.33 and 0.69 eV in PBEsol. Its other charges were started only there, and on another site its levels may differ.", "The remaining notes are on the crystal's structure and ground state.", "The gap in r²SCAN is typically 20 to 30% too narrow, by our tests."], "caution": "Some of these results are doubtful; see the notes after them.", "values": {"host_band_gap_eV": 4.49, "stable_charges": [1, 0], "further_charges_may_be_stable": true, "transition_levels": [{"charges": "+1/0", "above_valence_band_eV": null, "below_conduction_band_eV": null}], "formation_energy_with_fermi_level_at_valence_band_top_eV": {"+1": -4.08, "0": null}, "formation_energy_with_fermi_level_in_mid_gap_eV": -1.83, "growth_for_these_energies": {"favours_the_defect": "most", "chemical_potentials_from_elements_at_0_K_eV": {"F": -6.36, "O": -6.43}, "in_equilibrium_with": ["elemental Sc", "solid Sc₂O₃ from the Materials Project", "solid CaF₂ from the Materials Project"]}, "unpaired_electrons": {"+1": 0, "0": 1}}, "structure": {"cell": {"a": 3.111, "b": 10.277, "c": 10.363}, "sites": [["Ca", "4c", 0, 0.1121, 0.25], ["Sc", "8f", 0, 0.3663, 0.0724], ["O", "4a", 0, 0, 0], ["O", "4c", 0, 0.4505, 0.25], ["O", "8f", 0, 0.2657, 0.61]], "relaxed_in": "r²SCAN", "starting_structure": "a calculated one from the Alexandria database"}, "ground_state": {"method": "r²SCAN", "program": "our DFT code", "energy_above_hull_meV_per_atom": 16, "magnetic_order": "none"}, "notes_on_the_results": {"notes": ["Aligned by the mean electrostatic potential, HSE06's valence-band top lies 0.70 eV below r²SCAN's, and its conduction-band bottom 0.46 eV above r²SCAN's, whose gap is 3.32 eV with the supercell's settings. Unless it is said below, a deep level stays put while those edges move, so its depth changes by that edge's shift.", "It isn't known whether the defect can turn negative.", "At a charge of +1, it has 2 Sc at 2.21 Å and 2 Ca at 2.33 Å, where O had 2 Sc at 2.03 Å and 2 Ca at 2.28 Å. At a charge of 0 the defect has the localised electron. 27% of its orbital is on one Sc, with 47% in all on five more Sc, up to 4.3 Å away. The first Sc's 5 bonds to O, of 2.02 to 2.18 Å, lengthen by between 0.00 and 0.10 Å, and its bond to F, of 2.21 Å, hardly changes.", "At a charge of −1 the extra electrons spread widely from each of the search's usual starting structures that settled in PBEsol, whose conduction band lies too low. So four distorted starting structures were relaxed again at a k-point where that band lies 0.37 eV higher. None gave a settled structure with those electrons localised in the gap. A DX centre isn't ruled out.", "These further numbers aren't settled. The distortion that traps the electron costs 0.88 eV, so that its light would peak at 3.54 eV.", "At a charge of 0 the electron is loosely trapped. In our tests such ones came out up to 1.1 eV deeper than in HSE06, so that charge's energy and levels aren't settled.", "These numbers aren't settled, and are only for information. With the Fermi level at the valence-band top, the formation energy came out at 0.35 eV at a charge of 0. A localised carrier's energy is from an orbital of the distorted cell without it, and moves with its band edge from r²SCAN to HSE06. Counted from the valence-band top, the runs put the level (+1/0) at 4.42 eV.", "F₂ and O₂ are taken as no richer than at 1000 K and 1 bar, and all else is at 0 K. With the Fermi level less than 4.08 eV above the valence-band top its energy is below zero, so it would form until it had pushed the Fermi level back.", "Only the nearest neighbours are listed, so longer bonds may be left out. HSE06 often makes so wide a gap too narrow, by a few tenths of an eV or, in the widest, by over 2 eV, so levels may lie further from one edge or both than is given, and one just inside the true gap may be missed. The edges' error also passes into the formation energies of charged states, and of those with a shallow or localised carrier.", "The remaining notes are on the crystal's structure and ground state.", "The crystal lies 16 meV per atom above another structure of this formula, a measured one (COD 1528585) in space group Pnma."], "on_the_method": {"known_error": "Twenty donors' levels were 0.15 eV from measured ones on average, but the seven deeper than 0.1 eV were 0.4 off and the worst 1.4; formation energies were 0.5 eV off for Schottky and Frenkel pairs, nearly all in halides, and a like calculation of neutral oxygen vacancies was 0.8 eV off."}}, "run_times": {"this_property": ["Our DFT code, r²SCAN single point (14 atoms, 80 k-points): 13 s on 4 vCPUs (AMD EPYC).", "Our DFT code, HSE06 single point (14 atoms, 48 k-points): 42 s on 16 vCPUs (AMD EPYC).", "Our DFT code, r²SCAN single point with band energies (14 atoms, 108 k-points, bands at 4 k-points): 12 s on 4 vCPUs (AMD EPYC).", "Our DFT code, r²SCAN DFPT Γ-point phonons, permittivity and Born charges with their ground state (14 atoms, 80 k-points, further k-points of its own for the field's response): 26 s on 16 vCPUs (AMD EPYC).", "pydefect, finite-size charge corrections, 14 runs: 2 to 3 s each on 4 vCPUs (AMD EPYC), summing to 34 s.", "Its runs, timed or not, include those on the perfect crystal, and any on an element, but not those behind its hull of competing phases."]}}